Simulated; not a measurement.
{"formula": "CaTi2WO8", "space_group": "C2/m", "property": "Bader charges", "method": {"name": "r²SCAN, with Bader's analysis of the density", "program": "our DFT code", "known_error": "In our tests on over 100 crystals, our DFT code's and VASP's mean charges of an element differed by 0.01 e in the median, and by about 0.3 e at most, in perchlorates, where our DFT code's match a calculation with all the electrons."}, "notes": ["Sites are numbered by element in the order of the structure's list, and are given only where an element's atoms differ by 0.05 e or more.", "A Bader charge is not an oxidation state: in a salt it's usually smaller, and in an alloy it also counts how the atoms share the space.", "Our own script averages the atoms' charges, and gives any maximum of the density on a bond between two like atoms of a non-metal or metalloid to those atoms.", "The values leave out spin–orbit coupling.", "The remaining notes are on the crystal's structure and ground state.", "The gap in r²SCAN is typically 20 to 30% too narrow, by our tests."], "structure": {"cell": {"a": 7.043, "b": 6.386, "c": 6.456, "beta": 95.4}, "sites": [["Ca", "2a", 0, 0, 0], ["Ti", "4i", 0.4573, 0, 0.7697], ["W", "2c", 0, 0, 0.5], ["O", "4i", 0.2721, 0, 0.5326], ["O", "4i", 0.3259, 0, 0.9931], ["O", "8j", 0, 0.2099, 0.2873]], "relaxed_in": "r²SCAN", "starting_structure": "a calculated one from the Alexandria database"}, "values": {"mean_charges_e": {"Ca": 1.62, "Ti": 2.32, "W": 3.19, "O": -1.18}, "charges_of_unlike_sites_e": {"O1": -1.15, "O2": -1.17, "O3": -1.2}, "mean_basin_volumes_Å3": {"Ca": 11.2, "Ti": 7.6, "W": 8.6, "O": 13.7}}, "ground_state": {"method": "r²SCAN", "program": "our DFT code", "energy_above_hull_meV_per_atom": 121, "magnetic_order": "none"}, "run_times": {"this_property": ["Our DFT code, r²SCAN single point with Bader charges (12 atoms, 256 k-points): 28 s on 4 vCPUs (AMD EPYC)."]}}